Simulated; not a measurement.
{"film": "amorphous In–Ga–Zn oxide (In:Ga:Zn = 3:1:1)", "defect": "two H in an oxygen vacancy", "method": "Plane-wave PAW DFT in VASP 6.6.1, with the potentials In_d, Ga_d_GW, Zn, O and H, at 450 eV, in a periodic amorphous cell of about 72 metal atoms, made self-consistent at the one k-point (¼, ¼, ¼). Each run begins with a rough one in PBEsol, which in a charged cell gives a BRMIX warning, as it starts from neutral atoms. Every run is a single point at a structure that r²SCAN relaxed in our DFT code, in a cell that a learned potential had quenched. A defect's structure is a minimum from a search about one site. It needn't be the lowest there, nor its charge the stable one. The cell has one defect for about 100 O, and a uniform background cancels any charge. Its O are matched to the perfect film's by the least movement, which also names any vacant site, and a distance from the defect is from the nearest of that site and its H. r²SCAN and LAK are meta-GGAs, and HSE06 is a screened hybrid. A quadrupole coupling, as NMR sees it, is C_Q = eQV_zz/h, where V_zz is the largest principal value in size of the electric field gradient at the nucleus, with the atoms at rest and no spin. η is that tensor's asymmetry, from 0 to 1, and near 1 the sign of C_Q means little. Q is 2.85783 for ²H, −25.58 for ¹⁷O, 772 for ¹¹⁵In, 107 for ⁷¹Ga and 122 for ⁶⁷Zn, in mb (Pyykkö, Mol. Phys. 116, 1328, 2018), the last good to 8%. The cores are frozen, so their polarisation is left out. The atoms described are any H, any hydroxyl's O, the nearest metal to any H on metal and, where electrons are trapped, the nearby metal or pair of metals whose spheres gain most s electrons in r²SCAN. Beside an H, those must also match the metals that hold the electrons in our DFT code. If that leaves no O or no metal, the most changed one is added, which is that within 4 Å whose 1s level the defect moves most, up or down. In, Ga and Zn count as bonded to O within 2.65, 2.35 and 2.5 Å, and to H within 2.45, 2.2 and 2.25, and H to O within 1.3.", "film's_making": "The film is modelled by 8 cubic, periodic and stoichiometric cells of 168 atoms, with no surface and no hydrogen of their own. A learned potential cooled each from a melt, at 10 K/ps from 1,900 to 700 K, at no pressure. r²SCAN relaxed the cells to zero pressure, though a cube keeps a shear stress of about 1 GPa, and aged them: it put a vacancy (neutral, and +2) or a proton at each O, or a hydride beside each metal atom, relaxed, undid that and relaxed again, and kept any form that was over 0.04 eV lower with no O–O or metal–metal bond. A wider search can still find lower ones. A sputtered or ALD film isn't made so, and its structure may differ.", "known_errors": "Against PySCF's r²SCAN with all electrons in 11 small molecules, the gradients at In, Ga and Zn were on average 10 to 12% too small with the usual potentials, and 2 to 4% with semicore ones, which free the next s and p shells. With either they were about 4% too small at O, and 3% too large at H. In four cells of amorphous InGaZnO₄, semicore potentials raised In's by 10%, Ga's by 9% and Zn's by 4%. No value here is corrected for that. In five defects' cells with the usual potentials, a cutoff of 600 eV or four k-points moved an element's in r²SCAN by under 1% on average. No larger cell was tried, and no second code has repeated a film.", "lab_check": "Against seven measured couplings of Zn, Ga and O in crystalline oxides and hydroxides, r²SCAN's median miss was 20%, which misses our bar of 15%, LAK's 20% and HSE06's 18%. r²SCAN's were 20 to 26% too small at three Ga, 43% at the one Zn, and up to 17% too large at three O. With semicore potentials, which we tried afterwards, its median miss was 18%. We found none at In or H, or in a film.", "series": "Quadrupole couplings: pairs of H in oxygen vacancies in amorphous In–Ga–Zn oxide (In:Ga:Zn = 3:1:1)", "cell": {"name": "cell 6, site 84", "atoms_with_no_defect": "In42 Ga14 Zn14 O98", "side_Å": 13.04, "film's_density_g/cm³": 6.27}, "charge": "0", "hydrogen_is": "two H on metals", "metals_about_the_vacant_site_in_the_perfect_film": "In4", "atoms_within_4_Å_of_the_defect_or_described_below,_by_their_numbers_in_this_cell,_xyz_in_Å": "the vacant site: 0.31 -0.09 -0.32; H 167: 0.00 0.00 0.00; H 168: 2.56 -0.69 -0.65; Zn 59: 3.68 -1.92 -1.19; In 16: 2.20 1.00 -1.27; In 36: 0.32 -1.38 1.33; In 22: -1.36 1.20 -0.82; O 115: 0.96 -2.60 -0.51; O 165: 1.64 -0.24 -2.98; In 15: 0.09 -1.79 -2.21; O 156: 4.80 -1.50 0.32; O 84: -0.99 0.02 -2.55; O 105: 2.33 -0.96 1.98; O 97: 0.48 2.23 -1.64; O 134: -1.55 0.20 2.21; O 131: 3.28 1.75 0.31; O 118: 4.47 -0.85 -2.65; In 33: 4.30 0.25 1.45; O 101: -1.56 -2.35 1.31; O 98: -1.21 2.88 0.54; O 136: -3.23 0.25 -0.42; Ga 49: 3.15 -0.87 -3.91; O 152: 3.59 -3.84 -1.28; O 72: 3.75 2.06 -2.23; O 78: 0.78 2.13 2.60; In 24: 3.92 -2.63 1.97; O 86: -1.89 -2.62 -1.72; In 18: -3.24 -0.87 1.48; Ga 55: 1.86 -4.30 -0.42; In 26: -1.38 2.28 2.65; In 29: 0.32 1.21 -3.84; O 76: 0.27 -0.94 3.63; Ga 43: 0.15 3.76 -0.53; Ga 50: 5.01 2.28 -0.84; O 100: 2.65 -4.12 1.35", "about_this_form": ["This form is a minimum in r²SCAN, but not in HSE06. Relaxing it in HSE06 in our DFT code led to another structure, with a move of 0.5 Å. All values here, HSE06's included, are at r²SCAN's structure."], "nuclei": [{"nucleus": "²H of atom 167", "is": "an H on metal", "neighbours_(and_how_many_O_each_metal_has)": "In at 1.94 Å (5 O), In at 1.99 Å (5 O); nearest O at 2.71 and 2.74 Å", "C_Q_MHz": {"r²SCAN": 0.05, "LAK": 0.052, "HSE06": 0.052}, "η": {"r²SCAN": 0.19, "LAK": 0.19, "HSE06": 0.18}}, {"nucleus": "²H of atom 168", "is": "an H on metal", "neighbours_(and_how_many_O_each_metal_has)": "Zn at 1.75 Å (3 O), In at 1.83 Å (4 O); nearest O at 2.50 and 2.54 Å", "C_Q_MHz": {"r²SCAN": 0.06, "LAK": 0.061, "HSE06": 0.063}, "η": {"r²SCAN": 0.2, "LAK": 0.2, "HSE06": 0.21}}, {"nucleus": "¹⁷O of atom 134", "is": "the most changed O within 4 Å", "neighbours_(and_how_many_O_each_metal_has)": "Ga at 1.97 Å (5 O), In at 2.13 Å (6 O), In at 2.13 Å (6 O), In at 2.60 Å (5 O)", "from_the_defect_Å": 2.71, "in_the_perfect_film": "Ga at 2.03 Å (5 O), In at 2.14 Å (6 O), In at 2.16 Å (6 O), In at 2.26 Å (5 O)", "moved_from_there_Å": 0.04, "in_the_perfect_film_in_r²SCAN": {"C_Q_MHz": -1.28, "η": 0.85}, "C_Q_MHz": {"r²SCAN": 2.88, "LAK": 2.74, "HSE06": 2.98}, "η": {"r²SCAN": 0.55, "LAK": 0.49, "HSE06": 0.6}}, {"nucleus": "¹¹⁵In of atom 36", "is": "the nearest metal to an H on metal", "neighbours": "O at 2.11, 2.15, 2.29, 2.34 and 2.60 Å; H at 1.94 Å; nearest metal Ga at 3.38 Å", "from_the_defect_Å": 1.94, "in_the_perfect_film": "O at 2.10, 2.12, 2.14, 2.26 and 2.26 Å; nearest metal Ga at 3.19 Å", "moved_from_there_Å": 0.37, "in_the_perfect_film_in_r²SCAN": {"C_Q_MHz": 303, "η": 0.34}, "C_Q_MHz": {"r²SCAN": -249, "LAK": -247, "HSE06": -268}, "η": {"r²SCAN": 0.79, "LAK": 0.78, "HSE06": 0.77}}, {"nucleus": "⁶⁷Zn of atom 59", "is": "the nearest metal to an H on metal", "neighbours": "O at 1.92, 1.93 and 1.98 Å; H at 1.75 Å; nearest metal Ga at 2.96 Å", "from_the_defect_Å": 1.75, "in_the_perfect_film": "O at 1.95, 1.99, 1.99 and 2.00 Å; nearest metal Ga at 2.83 Å", "moved_from_there_Å": 0.34, "in_the_perfect_film_in_r²SCAN": {"C_Q_MHz": -15.4, "η": 0.6}, "C_Q_MHz": {"r²SCAN": 21.6, "LAK": 21.5, "HSE06": 21.8}, "η": {"r²SCAN": 0.7, "LAK": 0.72, "HSE06": 0.74}}], "other_atoms_within_4_Å": {"columns": "the atom (and its neighbours), its distance from the defect in Å, C_Q in MHz in the perfect film in r²SCAN, the same here in r²SCAN, LAK and HSE06, and η here in r²SCAN", "rows": ["In 16 (4 O and 1 H, was 5 O) 1.83 -278 245 245 255 0.06", "In 22 (5 O and 1 H, was 6 O) 1.99 130 139 137 145 0.31", "O 115 (In2Ga, was InGaZn) 2.50 4.81 6.07 5.82 6.31 0.31", "O 165 (In3Ga) 2.54 -2.47 2.60 2.54 2.63 0.66", "In 15 (5 O, was 6 O) 2.56 -162 -191 -190 -205 0.67", "O 156 (In3Zn) 2.57 2.33 2.10 2.00 2.13 0.81", "O 84 (In3Zn) 2.59 1.77 2.41 2.31 2.49 0.48", "O 105 (In4) 2.66 3.43 3.58 3.41 3.76 0.79", "O 97 (In3Ga) 2.68 -3.15 -3.28 -3.08 -3.43 0.64", "O 131 (In3Ga) 2.72 2.84 1.59 1.49 1.66 0.39", "O 118 (Ga2Zn) 2.77 4.05 3.94 3.66 4.08 0.56", "In 33 (6 O) 2.88 175 229 227 239 0.39", "O 101 (In2Ga) 3.11 4.58 4.34 4.01 4.56 0.83", "O 98 (In3Ga) 3.17 -1.78 -1.71 1.70 -1.72 0.99", "O 136 (In4) 3.26 -1.73 -1.94 -1.88 -1.99 0.88", "Ga 49 (4 O) 3.31 12.8 13.0 12.9 13.6 0.90", "O 152 (InGaZn, was In2GaZn) 3.37 -2.19 4.49 4.23 4.64 0.73", "O 72 (In2Ga) 3.39 5.15 5.27 4.82 5.54 0.63", "O 78 (In3) 3.45 5.35 5.53 5.02 5.87 0.51", "In 24 (6 O) 3.53 278 254 252 266 0.87", "O 86 (In3Ga) 3.64 2.27 2.11 1.98 2.23 0.78", "In 18 (6 O) 3.67 -183 -206 -204 -217 0.78", "Ga 55 (5 O) 3.69 15.6 11.0 11.1 11.3 0.30", "In 26 (6 O) 3.76 -239 -249 -248 -265 0.88", "In 29 (6 O) 3.76 -205 222 221 232 0.32", "O 76 (In3Ga) 3.76 -1.53 -1.52 -1.41 -1.60 0.82", "Ga 43 (4 O) 3.80 23.2 24.4 24.3 25.3 0.70", "Ga 50 (5 O) 3.85 -21.2 -17.2 -17.3 -17.8 0.76", "O 100 (InGa2) 3.97 5.00 4.61 4.32 4.75 0.10"]}, "run_times": ["r²SCAN ground state, with core levels and field gradients, in VASP, 2 runs (168 to 169 atoms): 667 to 889 s each on 16 vCPUs (Intel Xeon).", "LAK ground state, with core levels and field gradients, in VASP (169 atoms): 702 s on 16 vCPUs (Intel Xeon).", "HSE06 ground state, with core levels and field gradients, in VASP (169 atoms): 2,681 s on 16 vCPUs (AMD EPYC)."]}